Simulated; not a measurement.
{"formula": "Nb3Au", "space_group": "Pm-3n", "property": "sound speeds, the Debye temperature, and rough estimates of the thermal conductivity", "method": {"name": "Christoffel's equation for sound, starting from the crystal as relaxed in RPBE", "program": "dft", "run_in": "RPBE", "by_quantity": ["Debye temperature, longitudinal speed of sound, transverse speed of sound: RPBE, from the elastic constants"], "in_general": "The elastic constants, from strained cells in the ground state's own method, give the speeds and the Debye temperature. Cahill's model gives the conductivity of a glass, and Slack's formula a rough one for the crystal, with no scattering calculated and the anharmonicity guessed from Poisson's ratio. In our test on 51 measured crystals, with r²SCAN's elastic constants, Slack's was typically off by a factor of 2.6, either way. The ground state's own program gives the stresses. Our own scripts fit the elastic constants to them, and apply the published formulas."}, "structure": {"cell": {"a": 5.266}, "sites": [["Nb", "6c", 0.25, 0, 0.5], ["Au", "2a", 0, 0, 0]], "relaxed_in": "RPBE", "starting_structure": "a measured one from the Crystallography Open Database"}, "values": {"longitudinal_sound_speed_of_a_polycrystal_in_km/s": 4.83, "shear_sound_speed_of_a_polycrystal_in_km/s": 2.34, "Debye_mean_of_the_sound_speeds_in_km/s": 2.57, "highest_sound_speed_in_any_direction_in_km/s": 5.44, "lowest_sound_speed_in_any_direction_in_km/s": 1.88, "acoustic_impedance_of_a_polycrystal_in_MRayl": 52.3, "Debye_temperature_from_the_elastic_constants_in_K": 290, "least_lattice_thermal_conductivity_at_300_K_by_Cahill's_model_in_W/(m_K)": 0.7, "lattice_thermal_conductivity_at_300_K_by_Slack's_formula_in_W/(m_K)": null}, "notes_on_the_results": {"notes": ["Sound, from the elastic constants by the DFT code's RPBE: in a polycrystal 4.83 km/s lengthwise and 2.34 in shear, from a bulk modulus of 174 GPa, a shear modulus of 59.4 GPa and a density of 10.82 g/cm³. Its acoustic impedance is 52.3 MRayl.", "The three waves' speeds in km/s are 5.44, 1.88 and 1.88 along a. Over all directions they range from 1.88 to 5.44.", "Debye temperature: 290 K, from a mean speed of 2.57 km/s, which is over the single crystal's directions and weights the slowest waves most.", "Cahill's model gives 0.70 W/(m K) at 300 K for the conductivity that its lattice would have as a glass, which is roughly the least that it could have.", "In RPBE it is a metal, whose electrons carry and scatter heat, so Slack's estimate is left out."]}, "run_times": {"this_calculation": ["RPBE relaxation in a fixed cell for the elastic constants, 2 runs (8 atoms, 13×13×13 k-mesh): 24 s (4 steps) and 43 s (5 steps) on 16 vCPUs (AMD EPYC)."]}}